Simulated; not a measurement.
{"molecule": "Mg(EtCp)F", "what": "The cross section and rate for the ionisation of (ethylcyclopentadienyl)fluoromagnesium by electrons, with its polarisability, in the gas", "formula": "C7H9FMg", "ligands": {"EtCp": "ethylcyclopentadienyl"}, "about": "Each species is calculated as one molecule in vacuum, in its lowest form found. Molecules are chosen to fill series, and some have never been made.", "series": ["The ions of M(EtCp)F, in the gas", "The ions of MgFX, in the gas", "The ions of Mg(EtCp)X, in the gas", "The ions of Mg(EtCp)₂₋ₙFₙ, in the gas"], "method": {"structure": "The lowest form found of the neutral, a singlet, from starts that the learned potential OrbMol-v2 proposed. It was relaxed in ωB97X-D3(BJ), in PySCF.", "cross_section": "The binary-encounter-Bethe (BEB) model of Kim and Rudd (Phys. Rev. A 50, 3954), a formula with no fitted constant, on the binding and kinetic energies of Hartree–Fock orbitals from PySCF 2.15.1. Those are in def2-TZVP. The level with the largest share (99%) of the orbital that ωB97X-D3(BJ)'s ion lacks is moved to ωB97M-V's vertical ionisation energy, as is any that lies above that, and the others keep Hartree–Fock's energies, which are often too deep. The rates depend strongly on those levels, so they're rougher than the peak. It's the total over all the ions that a collision gives, but leaves out excitation followed by autoionisation. Orbitals of like energies are listed together. Atoms beyond Ne have that basis uncontracted, and SBKJC core potentials, after Huo and Kim (Chem. Phys. Lett. 319, 576). Ionisation from those cores is left out.", "on_G₀W₀'s_levels": "The same sum, on ωB97X-D3(BJ)'s orbitals in that basis, with their binding energies from PySCF's G₀W₀ (density-fitted, by analytic continuation), and with no level moved. Each estimates a band of the photoelectron spectrum, without spin–orbit coupling, though beyond about 20 eV a real band often breaks up into satellites. Levels that DFT puts deeper than 40 eV only keep DFT's energies, and are marked so. A level's make-up is Löwdin's, in the free atoms' orbitals.", "dipole_and_polarisability": "ωB97M-V without its VV10 term, in PySCF, with all electrons in x2c-TZVPPall and diffuse functions. The polarisability is the electronic part alone, from the dipole in small static fields."}, "checks_against_measurements": ["On 13 measured peak cross sections of main-group molecules (etchants, CO2 and halides of Si, Ga, Ge and Sn), BEB on Hartree–Fock's levels is off by a mean of 1.54 Å² (20.6%), and it misses the limits that were set beforehand (20% in values, 50% in their differences, and 85% of those with the right sign). Its mean signed error is -9.8%, and its largest is 3.71 Å². Its differences between related molecules are 38% off, and 10 of the 11 that are clearly not zero have the right sign. On those 13, BEB on G₀W₀'s levels is off by 22.7%, and misses the limits too. On 7 more (alcohols, oxides of nitrogen and C2H2), which are too few to judge, the two are off by 12.5% and 20.6%, or 16.1% and 19.5% with a rough value for SiMe4.", "The rates, and the cross sections away from the peak, aren't checked.", "On 240 measured photoelectron bands up to 20 eV, of 50 small closed-shell molecules with no metal (matched in order), G₀W₀ is off by a mean of 0.24 eV (1.6%) and at most 1.0 eV, which passes the limit of 3% that was set beforehand. On 58 measured first bands of closed shells, many with heavy atoms, G₀W₀ is off by a mean of 0.15 eV (1.3%) and at most 0.5 eV, which passes the limit of 3% that was set beforehand. Radicals' aren't checked.", "On 16 measured polarisabilities (of hydrides, halides, three metallocenes and OsO4), ωB97M-V is off by a mean of 0.31 Å³ (3.6%), which passes the limit of 6% that was set beforehand, as do its trends. It had no case like this one, so this counts as unchecked."], "vertical_ionisation_energy_eV": {"ωB97M-V": 8.75, "PBE0-D3(BJ)": 8.68, "r²SCAN-D4": 8.6, "B2GP-PLYP-D3(BJ)": 8.78, "CCSD(T)": 8.81}, "Hartree–Fock_orbitals_[binding_eV,kinetic_eV,electrons]": [[8.9, 29.2, 2, "moved to the ionisation energy"], [9.2, 27.5, 2], [13.3, 32.6, 2], [13.6, 35.4, 2], [14.0, 32.6, 2], [14.5, 78.6, 4], [14.7, 35.6, 4], [15.1, 45.3, 2], [15.2, 36.0, 2], [15.5, 53.8, 2], [16.2, 29.3, 2], [17.0, 25.0, 2], [18.8, 29.8, 2], [19.9, 32.5, 2], [20.5, 34.8, 2], [23.3, 35.9, 2], [26.2, 40.4, 4], [28.8, 36.1, 2], [32.3, 37.2, 2], [39.1, 104.9, 2], [305.9, 435.9, 14], [712.1, 1013.4, 2]], "BEB_cross_section_Å²": {"10 eV": 0.393, "12 eV": 1.15, "15 eV": 2.4, "20 eV": 6.06, "30 eV": 11.8, "50 eV": 16.9, "70 eV": 18.1, "100 eV": 17.8, "200 eV": 14.4, "500 eV": 8.52, "1000 eV": 5.19}, "its_peak": {"eV": 78, "Å²": 18.2}, "BEB_rate_coefficient_for_Maxwellian_electrons_m³_per_s": {"kT = 2 eV": {"value": 5.7e-16, "with_the_methods'_highest_and_lowest_ionisation_energies": [5.5e-16, 6e-16]}, "kT = 3 eV": {"value": 3.9e-15, "with_the_methods'_highest_and_lowest_ionisation_energies": [3.8e-15, 4e-15]}, "kT = 5 eV": {"value": 2.3e-14, "with_the_methods'_highest_and_lowest_ionisation_energies": [2.3e-14, 2.4e-14]}, "kT = 10 eV": {"value": 1.2e-13, "with_the_methods'_highest_and_lowest_ionisation_energies": [1.2e-13, 1.2e-13]}}, "on_G₀W₀'s_levels": {"G₀W₀_levels_[binding_eV,kinetic_eV,electrons,make-up]": [[8.9, 31.4, 2, "94% C 2p"], [9.1, 29.6, 2, "98% C 2p"], [12.6, 36.9, 4, "64% C 2p, 29% H 1s"], [12.8, 78.2, 4, "96% F 2p"], [13.3, 72.9, 2, "81% F 2p"], [13.4, 36.0, 4, "72% C 2p, 20% H 1s"], [13.8, 34.1, 4, "73% C 2p, 24% H 1s"], [14.1, 28.8, 2, "79% C 2p"], [14.9, 28.7, 2, "75% C 2p"], [15.7, 25.4, 2, "67% C 2p, 26% H 1s"], [17.0, 31.2, 2, "64% C 2p, 21% H 1s"], [17.9, 32.0, 2, "53% C 2p, 25% H 1s"], [18.3, 35.4, 2, "52% C 2p, 23% C 2s"], [20.7, 36.8, 2, "38% C 2s, 31% C 2p"], [22.6, 41.1, 4, "54% C 2s, 30% C 2p"], [25.0, 36.8, 2, "60% C 2s, 20% H 1s"], [27.2, 37.8, 2, "66% C 2s, 24% C 2p"], [33.7, 105.9, 2, "96% F 2s"], [279.9, 435.5, 14, "99% C 1s", "DFT's"], [670.7, 1012.9, 2, "100% F 1s", "DFT's"]], "BEB_cross_section_Å²": {"10 eV": 0.357, "12 eV": 1.07, "15 eV": 2.98, "20 eV": 7.41, "30 eV": 14.0, "50 eV": 19.4, "70 eV": 20.6, "100 eV": 20.1, "200 eV": 16.0, "500 eV": 9.43, "1000 eV": 5.73}, "its_peak": {"eV": 74, "Å²": 20.6}, "BEB_rate_coefficient_for_Maxwellian_electrons_m³_per_s": {"kT = 2 eV": 6e-16, "kT = 3 eV": 4.4e-15, "kT = 5 eV": 2.8e-14, "kT = 10 eV": 1.4e-13}, "agreement": "Its first level, at 8.87 eV, is 1% above ωB97M-V's vertical ionisation energy. Its peak is 13% above that on Hartree–Fock's levels, and its rate at kT = 3 eV is 13% above theirs."}, "in_ωB97M-V": {"dipole_moment_D": 2.87, "mean_polarisability_Å³": 14.2}, "atoms_in_ωB97X-D3(BJ)_Å": "Mg 0.000 0.000 0.000; C -0.171 -1.197 -1.941; C -0.371 -2.099 -0.858; C 0.493 -3.288 -0.511; C 1.042 -3.248 0.919; C -1.544 -1.674 -0.165; C -2.067 -0.525 -0.827; C -1.217 -0.227 -1.925; H 0.635 -1.262 -2.676; H -0.091 -4.213 -0.655; H 1.328 -3.338 -1.228; H 0.227 -3.227 1.660; H 1.667 -2.353 1.083; H 1.665 -4.130 1.135; H -1.988 -2.168 0.701; H -2.974 0.017 -0.551; H -1.354 0.581 -2.645; F 1.022 0.998 1.038", "run_times": ["ωB97X-D3(BJ) relaxations of a neutral species, with its vibrations, and its single points in four functionals and with spin–orbit coupling, and its ions at that structure, its Hartree–Fock orbitals and its dipole in small fields, in PySCF (18 atoms): 511 s on 8 vCPUs (AMD EPYC).", "ωB97X-D3(BJ) single points of a neutral and its cation, with the neutral's Hartree–Fock orbitals and G0W0 levels, in PySCF (18 atoms): 116 s on 8 vCPUs (AMD EPYC)."]}